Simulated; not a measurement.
{"formula": "Ca2Pd6Zn9", "space_group": "P6/mmm", "property": "electric field gradients and quadrupole couplings", "method": {"name": "r²SCAN", "program": "our DFT code", "known_error": "In our tests on 74 crystals, 83 quadrupole couplings of various elements lay typically 10% from the measured ones, and within 25% four times in five, though small ones can be far off."}, "notes": ["The gradients are for atoms at rest. Vzz is the tensor's principal value of largest size. A coupling is the size of eQVzz/h, for the isotope's tabulated quadrupole moment Q (Stone, IAEA, INDC(NDS)-0833, 2021). A site's number counts its element's sites in the structure's order."], "caution": "Some of these results are doubtful; see the notes after them.", "structure": {"cell": {"a": 5.362, "c": 12.313}, "sites": [["Ca", "2e", 0, 0, 0.3282], ["Pd", "2c", "1/3", "2/3", 0], ["Pd", "4h", "1/3", "2/3", 0.33], ["Zn", "3g", 0.5, 0, 0.5], ["Zn", "6i", 0.5, 0, 0.1622]], "relaxed_in": "r²SCAN", "starting_structure": "a calculated one from the Alexandria database"}, "values": {"sites": {"Ca": {"Vzz_1e21_V_per_m2": 5.35, "asymmetry": 0.0, "isotope": "43Ca", "quadrupole_coupling_size_MHz": 5.28, "highest_NQR_line_MHz": 1.13}, "Pd1": {"Vzz_1e21_V_per_m2": 2.8, "asymmetry": 0.0, "isotope": "105Pd", "quadrupole_coupling_size_MHz": 44.7, "highest_NQR_line_MHz": 13.4}, "Pd2": {"Vzz_1e21_V_per_m2": 2.03, "asymmetry": 0.0, "isotope": "105Pd", "quadrupole_coupling_size_MHz": 32.4, "highest_NQR_line_MHz": 9.71}, "Zn1": {"Vzz_1e21_V_per_m2": 7.49, "asymmetry": 0.54, "Vzz_axis": "at right angles to c", "isotope": "67Zn", "quadrupole_coupling_size_MHz": 22.1, "highest_NQR_line_MHz": 6.31}, "Zn2": {"Vzz_1e21_V_per_m2": 8.12, "asymmetry": 0.25, "Vzz_axis": "at right angles to c", "isotope": "67Zn", "quadrupole_coupling_size_MHz": 24.0, "highest_NQR_line_MHz": 7.1}}}, "ground_state": {"method": "r²SCAN", "program": "our DFT code", "energy_above_hull_meV_per_atom": 103, "magnetic_order": "none"}, "notes_on_the_results": {"notes": ["The gradient at Pd1 and Pd2 is what is left of large parts that cancel. In our repeats of gradients over 0.3 × 10²¹ V/m² that passed our other checks, our DFT code's and VASP's sizes differed by over a quarter at 3 of 36 sites of Pd and 12 of 55 of Pt.", "At Ca, Pd1 and Pd2, a coarser mesh of k-points may change the gradient by up to a quarter, or by 0.04 × 10²¹ V/m² where it is small."]}, "run_times": {"this_property": ["Our DFT code, r²SCAN single point with electric field gradients (17 atoms, 864 k-points): 32 s on 16 vCPUs (Intel Xeon).", "Our DFT code, r²SCAN single point with electric field gradients (17 atoms, 324 k-points): 79 s on 4 vCPUs (Intel Xeon).", "Together these used 14 vCPU-minutes."]}}